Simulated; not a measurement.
{"formula": "Cu2ZnSnS4", "space_group": "I-4", "property": "relaxed structure and ground state", "method": {"name": "AM05", "program": "VASP 6.6.1", "in_general": "The crystal is relaxed with density functional theory in VASP, a plane-wave PAW code, using AM05, a GGA functional, with spin. DFT starts from a learned potential's guess (PET-MAD or PET-OMat) where that lies near the starting structure, and from the starting structure too where the guess goes far. A few collinear magnetic orders are tried wherever a moment survives, and the relaxation keeps the starting symmetry unless such an order lowers it. All this is at 0 K, for perfectly ordered crystals, without zero-point energy, spin–orbit coupling, a Hubbard U or long-range dispersion forces. VASP gives the energies, forces and stresses, and our own optimiser moves the atoms and the cell, with the stress corrected for the finite cutoff."}, "values": {"volume_Å3_per_atom": 19.54, "density_g_per_cm3": 4.67, "band_gap_eV": 0.18, "least_direct_gap_eV": 0.18, "magnetic_order": "none"}, "structure": {"cell": {"a": 5.385, "c": 10.777}, "sites": [["Cu", "2a", 0, 0, 0], ["Cu", "2c", 0, 0.5, 0.25], ["Zn", "2b", 0, 0, 0.5], ["Sn", "2d", 0, 0.5, 0.75], ["S", "8g", 0.241, 0.2675, 0.3797]], "relaxed_in": "AM05", "starting_structure": "a measured one from the Crystallography Open Database", "before_relaxation": {"space_group": "I-4", "cell": {"a": 5.434, "c": 10.85}, "sites": [["Cu", "2a", 0, 0, 0], ["Cu", "2c", 0, 0.5, 0.25], ["Zn", "2b", 0, 0, 0.5], ["Sn", "2d", 0, 0.5, 0.75], ["S", "8g", 0.2434, 0.2562, 0.3782]]}}, "measured": ["Measured at 293 K: a = 5.434 Å and c = 10.850 Å (Choubrac et al., Inorganic Chemistry, 2012; COD 4328658). The relaxed volume is 2.5% smaller. In the measured cell, the relaxed fractional coordinates put every atom within 0.07 Å of its measured place."], "notes_on_the_results": {"notes": ["Relaxed Cu₂ZnSnS₄: space group I-4, 8 atoms in the primitive cell, 19.54 Å³ per atom, 4.67 g/cm³", "Neighbours: Cu1 has 4 S at 2.28 Å [CuS₄ tetrahedron]. Cu2 has 4 S at 2.28 Å [CuS₄ tetrahedron, angles 104 to 112°]. Zn has 4 S at 2.33 Å [ZnS₄ tetrahedron]. Sn has 4 S at 2.44 Å [SnS₄ tetrahedron]. S has 2 Cu at 2.28 Å, 1 Zn at 2.33 Å and 1 Sn at 2.44 Å. The shortest Cu–Zn distance is 3.81 Å, Cu–Sn 3.81 Å, Cu–Cu 3.81 Å and Zn–Sn 3.81 Å.", "Elemental S couldn't be calculated in AM05, so there is no formation energy.", "Magnetism: no moments survive from a start with parallel spins.", "Band gap (AM05): 0.18 eV, direct, at Γ."]}, "run_times": {"this_calculation": ["VASP, AM05 single point, 2 runs (8 atoms): 31 s (32 k-points, spin-polarised, light settings) and 42 s (128 k-points) on 16 vCPUs (AMD EPYC).", "The learned potential PET-OMat, finite-difference Hessian to precondition DFT's relaxation (8 atoms): 9 s on 4 vCPUs (Intel Xeon).", "VASP, AM05 relaxation (8 atoms, 75 k-points, 3 steps): 1.8 min on 16 vCPUs (AMD EPYC).", "VASP, AM05 single point with band energies (8 atoms, 128 k-points, bands at 132 k-points): 70 s on 16 vCPUs (Intel Xeon).", "Together these used 67 vCPU-minutes."]}}